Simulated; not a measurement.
{"subject": "A step of wet etching: the Si–O bond of SiF₃–OSiH₃, attacked in water by HF with HCl, with 3 further water molecules", "context": "The cluster is a free molecule that stands for one site of SiO₂, with no lattice to hold it. The etchant is met in HF–HCl cleans. Clusters and etchants are crossed systematically, so this needn't be a workable etch, and one step's rate isn't a film's etch rate.", "cluster_smiles": "F[Si:1](F)(F)[O:2][SiH3]", "etchant_smiles": "[FH:3].Cl", "numbered_atoms": "1 is the centre, 2 leaves it, and 3 or an atom like it attacks. Protons on N, O, S and halogens are free to move, so the names are of the starting forms.", "total_charge": 0, "method": {"search": "A learned potential (OrbMol-v2), with a correction for the solvent that we fitted to DFT, searched at random for the complexes, intermediates and saddles, with protons passing directly or by way of the other molecules. It kept only paths on which the named etchant breaks the named bond, though a water may bind the centre too, and which leave the cluster's other bonds whole. So an attack by another of the molecules, on another bond or on a capping group may be faster. Most of that search ran on a quicker network that we taught to copy the potential, which then refined the lowest. All structures are closed shells, so no path by way of radicals, or of the solid's own electrons and holes, was searched.", "structures_and_vibrations": "B3LYP-D4 in PySCF, in a C-PCM continuum of water with SMD's radii (but at least 2 Å for metals), then converged the lowest candidates, followed each saddle downhill to both its ends by relaxations in short steps, and gave the vibrations, by differences of its forces. Its basis is def2-SVP on H to F, and def2-TZVP on heavier atoms without the main groups' f functions, with diffuse functions on N, chalcogens and halogens. Every structure, vibration and energy here is from DFT or beyond. ", "energies": "Final energies are single points by PySCF, in the def2-TZVPD basis with density fitting, in SMD's continuum of water at 25 °C, with SMD18's radii for Br and I and at least 2 Å for each metal. Elements past Kr have def2's scalar-relativistic core potentials, and there is no other relativity, no spin–orbit coupling and no counterpoise correction. The second continuum is C-PCM, with 1.2 times the van der Waals radii (1.32 Å for H, and at least 2.4 Å for metals) and no surface tensions. The values in a vacuum are on the same structures. There most ions with two or more negative charges don't bind their last electrons, which only the basis holds in. CCSD(T) is a composite estimate of its basis limit in a vacuum, with ωB97M-V's solvation energy added: Hartree–Fock in quadruple zeta, MP2's correlation extrapolated from triple and quadruple zeta (both by PySCF), and Psi4's DLPNO-CCSD(T) less its local MP2 in triple zeta, with its normal cut-offs, but for a tight one on pairs and looser ones on triples. The bases are jun-cc-pV(n+d)Z for H, B to F and Al to Cl, cc-pwCVnZ for the d block, and aug-cc-pwCVnZ less its highest diffuse shell for the heavier p block, with core potentials from Cu on. The d block's outer cores and the heavier p block's d shells are correlated, and other cores are frozen. On 14 small reactions of ours, the local approximation was 0.014 eV (0.6% of their mean size) from canonical CCSD(T) on average, and at most 0.04 eV (3%), and bound every complex a little too weakly.", "charges_and_bond_orders": "Charges, Wiberg's bond orders (both in intrinsic atomic orbitals) and frontier levels are ωB97M-V's in SMD. Atoms are numbered by their lines in that point's own structure, and angles are in degrees.", "free_energies": "A free energy adds to each method's energy the zero-point and thermal terms of a rigid rotor and harmonic oscillator, with Grimme's free-rotor entropy for soft modes, at 1 mol/L. Each state is the lowest arrangement that was found for it, with no symmetry number or entropy of conformers, so values are for one bond. Changes of conformer and of hydrogen bonds, the moves of protons away from an intermediate's centre or within the reactants' and products' complexes, and a metal's uptake of water are all taken to be fast.", "barriers_and_rates": "The barrier is the largest rise in free energy along the path, from the separate reactants, their complex, or any intermediate that is reached before that rise's top. B3LYP-D4, with estimated thermal terms, judges which minima off the path are so reached. But where such a minimum seemed deep enough to raise the barrier, and its way in lay within about 30 kJ/mol of that top, ωB97M-V at 25 °C settles it for all methods. Every method's barrier is along the path that is lowest by ωB97M-V, which needn't be its own lowest. Rates are Eyring's, with no tunnelling or recrossing. The continuum is that of pure water at 25 °C at every temperature, which is a rough stand-in for a hot or concentrated bath, and its own entropy is counted in the energy. Bringing molecules together costs a gas's entropy here, so a barrier from the separate reactants probably grows too fast with temperature, by roughly 15 kJ/mol in 100 K, and these rates give no reliable activation energy."}, "known_errors": "These calculations missed their check against measurements, in every method. On 31 measured rates of molecules in water, ωB97M-V's barriers are 13 kJ/mol (17%) off on average, which is over a hundredfold in rate. It orders 49 of 53 clearly different pairs of molecules' rates rightly, but its differences are about as far off as the measured ones are large. Against 19 etch rates of Si, Ge and their compounds, each taken as one site's barrier, it's 27 kJ/mol (30%) off, and orders only 16 of 21 clear pairs rightly, so it doesn't predict selectivities. Its 22 activation energies are 30 kJ/mol (51%) too low on average. No molecule tested an oxidation, fluoride's attack on Si, or any bond of Si or Ge but Si–O, and nothing tested HfO₂, ZrO₂, a low-k film or any III–V compound but AlN. For Si–O bonds, ωB97M-V's barriers are 13 kJ/mol (19%) too high on average for four methylsiloxanes with H₃O⁺ and OH⁻, but 30 (30%) too low against six etch rates of silica. In our own tests, three new searches in place of the one, with an earlier and less thorough way of following them up, moved 102 barriers by 4 kJ/mol (6%) on average, 13 of them by over 10, and by at most 26. Converging and vibrating the structures again in a triple-zeta basis on every atom moved 21 smaller cases' barriers by 1.2 kJ/mol (1.4%) on average, and by at most 4. The forces leave out the grid's response. Adding it, on a finer grid, moved 34 structures' free energies by 0.3 kJ/mol on average (0.4% of a typical barrier), and by at most 3.", "separate_reactants": {"about": "The zero of every level is the cluster alone at 1 mol/L, and the etchant together with its waters at 1 mol/L, each in the continuum. That leaves out the coming together of Cl⁻, H₃O⁺ and HF from a dilute bath, whose free energy is +45 kJ/mol by ωB97M-V at 1 mol/L, from three waters round each.", "cluster": {"centre": "Si2", "centre's_charge": 2.16, "centre's_neighbours": [{"atoms": "Si2–O5", "group": "O(Si), which leaves", "length_ang": 1.569, "bond_order": 0.81, "charge": -1.02, "hydrogen_bonds_accepted": 0}, {"atoms": "Si2–F1", "group": "F", "length_ang": 1.585, "bond_order": 0.66, "charge": -0.57, "hydrogen_bonds_accepted": 0, "angle_from_the_leaving_atom": 112}, {"atoms": "Si2–F3", "group": "F", "length_ang": 1.586, "bond_order": 0.66, "charge": -0.57, "hydrogen_bonds_accepted": 0, "angle_from_the_leaving_atom": 112}, {"atoms": "Si2–F4", "group": "F", "length_ang": 1.586, "bond_order": 0.66, "charge": -0.57, "hydrogen_bonds_accepted": 0, "angle_from_the_leaving_atom": 112}], "highest_filled_eV": -11.712, "lowest_empty_eV": 0.612}, "etchant_with_its_waters": {"molecules": "Cl⁻ + HF + H₃O⁺ + 2 H₂O", "highest_filled_eV": -9.801, "imaginary_modes_counted_as_real_per_cm": ["38i"]}}, "mechanism": "associative: the centre takes a new group, and the bond breaks afterwards", "lowest_path_found": [{"point": "the reactants' complex", "molecules": "Si₂H₃OF₃ + HF + Cl⁻ + H₃O⁺ + 2 H₂O", "free_energy_at_25_C_kJ_per_mol": {"ωB97M-V": 23.2, "PBE0-D3(BJ)": 25.8, "r²SCAN-D4": 22.6, "LC-ωPBE-D3(BJ)": 24.9, "CCSD(T)": 27.4, "ωB97M-V in C-PCM": 32.1}, "energy_without_thermal_terms_by_ωB97M-V_kJ_per_mol": -31.4, "centre": "Si2", "centre's_charge": 2.12, "centre's_neighbours": [{"atoms": "Si2–O5", "group": "O(Si), which leaves", "length_ang": 1.574, "bond_order": 0.81, "charge": -1.02, "hydrogen_bonds_accepted": 0}, {"atoms": "Si2–F1", "group": "F", "length_ang": 1.584, "bond_order": 0.66, "charge": -0.56, "hydrogen_bonds_accepted": 0, "angle_from_the_leaving_atom": 114}, {"atoms": "Si2–F3", "group": "F", "length_ang": 1.592, "bond_order": 0.65, "charge": -0.57, "hydrogen_bonds_accepted": 0, "angle_from_the_leaving_atom": 109}, {"atoms": "Si2–F4", "group": "F", "length_ang": 1.585, "bond_order": 0.66, "charge": -0.56, "hydrogen_bonds_accepted": 0, "angle_from_the_leaving_atom": 115}]}, {"point": "saddle 1", "what": "Between the two ends of its descents, Si2–F7 forms and H17 moves from O11 to O9.", "unstable_mode_per_cm": "147i", "that_mode_mostly_changes": ["Si2–F7"], "free_energy_at_25_C_kJ_per_mol": {"ωB97M-V": 35.3, "PBE0-D3(BJ)": 41.0, "r²SCAN-D4": 34.0, "LC-ωPBE-D3(BJ)": 40.2, "CCSD(T)": 42.4, "ωB97M-V in C-PCM": 48.0}, "energy_without_thermal_terms_by_ωB97M-V_kJ_per_mol": -27.8, "centre": "Si2", "centre's_charge": 2.09, "centre's_neighbours": [{"atoms": "Si2–O5", "group": "O(Si), which leaves", "length_ang": 1.596, "bond_order": 0.78, "charge": -1.02, "hydrogen_bonds_accepted": 0}, {"atoms": "Si2–F1", "group": "F", "length_ang": 1.595, "bond_order": 0.64, "charge": -0.57, "hydrogen_bonds_accepted": 0, "angle_from_the_leaving_atom": 118}, {"atoms": "Si2–F3", "group": "F", "length_ang": 1.594, "bond_order": 0.65, "charge": -0.57, "hydrogen_bonds_accepted": 0, "angle_from_the_leaving_atom": 119}, {"atoms": "Si2–F4", "group": "F", "length_ang": 1.617, "bond_order": 0.61, "charge": -0.6, "hydrogen_bonds_accepted": 0, "angle_from_the_leaving_atom": 102}, {"atoms": "Si2–F7", "group": "F", "length_ang": 2.274, "bond_order": 0.18, "charge": -0.57, "hydrogen_bonds_accepted": 2, "angle_from_the_leaving_atom": 82}], "other_changing_bonds": [{"atoms": "O9–H17", "length_ang": 1.4, "bond_order": 0.27}, {"atoms": "O11–H17", "length_ang": 1.076, "bond_order": 0.56}], "other_imaginary_modes_counted_as_real_per_cm": ["38i"]}, {"point": "intermediate 1", "what": "an adduct", "molecules": "Si₂H₃OF₄⁻ + Cl⁻ + 2 H₃O⁺ + H₂O", "free_energy_at_25_C_kJ_per_mol": {"ωB97M-V": 21.3, "PBE0-D3(BJ)": 30.0, "r²SCAN-D4": 23.9, "LC-ωPBE-D3(BJ)": 28.4, "CCSD(T)": 24.8, "ωB97M-V in C-PCM": 42.8}, "energy_without_thermal_terms_by_ωB97M-V_kJ_per_mol": -57.6, "centre": "Si2", "centre's_charge": 2.06, "centre's_neighbours": [{"atoms": "Si2–O5", "group": "O(Si), which leaves", "length_ang": 1.672, "bond_order": 0.65, "charge": -0.99, "hydrogen_bonds_accepted": 1}, {"atoms": "Si2–F1", "group": "F", "length_ang": 1.684, "bond_order": 0.53, "charge": -0.62, "hydrogen_bonds_accepted": 0, "angle_from_the_leaving_atom": 92}, {"atoms": "Si2–F3", "group": "F", "length_ang": 1.715, "bond_order": 0.48, "charge": -0.59, "hydrogen_bonds_accepted": 1, "angle_from_the_leaving_atom": 90}, {"atoms": "Si2–F4", "group": "F", "length_ang": 1.627, "bond_order": 0.61, "charge": -0.59, "hydrogen_bonds_accepted": 0, "angle_from_the_leaving_atom": 120}, {"atoms": "Si2–F7", "group": "F", "length_ang": 1.627, "bond_order": 0.61, "charge": -0.59, "hydrogen_bonds_accepted": 0, "angle_from_the_leaving_atom": 120}]}, {"point": "saddle 2", "what": "Between the two ends of its descents, H19 moves from Cl8 to O5.", "unstable_mode_per_cm": "606i", "that_mode_mostly_changes": ["O5–H19", "Cl8–H19"], "free_energy_at_25_C_kJ_per_mol": {"ωB97M-V": 30.1, "PBE0-D3(BJ)": 34.5, "r²SCAN-D4": 26.1, "LC-ωPBE-D3(BJ)": 31.7, "CCSD(T)": 34.1, "ωB97M-V in C-PCM": 40.7}, "energy_without_thermal_terms_by_ωB97M-V_kJ_per_mol": -29.4, "note": "By ωB97M-V, with the thermal terms, it lies under a neighbouring minimum, and so is no barrier from that side.", "centre": "Si2", "centre's_charge": 2.06, "centre's_neighbours": [{"atoms": "Si2–O5", "group": "O(Si), which leaves", "length_ang": 1.711, "bond_order": 0.59, "charge": -0.9, "hydrogen_bonds_accepted": 1}, {"atoms": "Si2–F1", "group": "F", "length_ang": 1.621, "bond_order": 0.62, "charge": -0.59, "hydrogen_bonds_accepted": 0, "angle_from_the_leaving_atom": 122}, {"atoms": "Si2–F3", "group": "F", "length_ang": 1.677, "bond_order": 0.53, "charge": -0.61, "hydrogen_bonds_accepted": 0, "angle_from_the_leaving_atom": 89}, {"atoms": "Si2–F4", "group": "F", "length_ang": 1.675, "bond_order": 0.53, "charge": -0.6, "hydrogen_bonds_accepted": 1, "angle_from_the_leaving_atom": 90}, {"atoms": "Si2–F7", "group": "F", "length_ang": 1.632, "bond_order": 0.6, "charge": -0.58, "hydrogen_bonds_accepted": 1, "angle_from_the_leaving_atom": 118}], "other_changing_bonds": [{"atoms": "O5–H19", "length_ang": 1.25, "bond_order": 0.36}, {"atoms": "Cl8–H19", "length_ang": 1.535, "bond_order": 0.52}]}, {"point": "intermediate 2", "what": "an adduct", "molecules": "Si₂H₄OF₄ + Cl⁻ + H₃O⁺ + 2 H₂O", "free_energy_at_25_C_kJ_per_mol": {"ωB97M-V": 32.3, "PBE0-D3(BJ)": 38.2, "r²SCAN-D4": 32.1, "LC-ωPBE-D3(BJ)": 37.9, "CCSD(T)": 35.0, "ωB97M-V in C-PCM": 41.5}, "energy_without_thermal_terms_by_ωB97M-V_kJ_per_mol": -35.8, "centre": "Si2", "centre's_charge": 2.09, "centre's_neighbours": [{"atoms": "Si2–O5", "group": "OH(Si), which leaves", "length_ang": 1.839, "bond_order": 0.45, "charge": -0.85, "hydrogen_bonds_accepted": 0}, {"atoms": "Si2–F1", "group": "F", "length_ang": 1.613, "bond_order": 0.62, "charge": -0.58, "hydrogen_bonds_accepted": 0, "angle_from_the_leaving_atom": 88}, {"atoms": "Si2–F3", "group": "F", "length_ang": 1.621, "bond_order": 0.61, "charge": -0.58, "hydrogen_bonds_accepted": 0, "angle_from_the_leaving_atom": 86}, {"atoms": "Si2–F4", "group": "F", "length_ang": 1.648, "bond_order": 0.58, "charge": -0.61, "hydrogen_bonds_accepted": 0, "angle_from_the_leaving_atom": 178}, {"atoms": "Si2–F7", "group": "F", "length_ang": 1.626, "bond_order": 0.59, "charge": -0.57, "hydrogen_bonds_accepted": 1, "angle_from_the_leaving_atom": 89}]}, {"point": "saddle 3", "what": "Between the two ends of its descents, Si2–O11 forms.", "unstable_mode_per_cm": "48i", "that_mode_mostly_changes": ["Si2–O11"], "free_energy_at_25_C_kJ_per_mol": {"ωB97M-V": 29.4, "PBE0-D3(BJ)": 39.9, "r²SCAN-D4": 34.5, "LC-ωPBE-D3(BJ)": 34.5, "CCSD(T)": 31.2, "ωB97M-V in C-PCM": 37.0}, "energy_without_thermal_terms_by_ωB97M-V_kJ_per_mol": -35.3, "note": "By ωB97M-V, with the thermal terms, it lies under a neighbouring minimum, and so is no barrier from that side.", "centre": "Si2", "centre's_charge": 2.08, "centre's_neighbours": [{"atoms": "Si2–O5", "group": "OH(Si), which leaves", "length_ang": 1.858, "bond_order": 0.43, "charge": -0.83, "hydrogen_bonds_accepted": 0}, {"atoms": "Si2–F1", "group": "F", "length_ang": 1.614, "bond_order": 0.62, "charge": -0.59, "hydrogen_bonds_accepted": 0, "angle_from_the_leaving_atom": 86}, {"atoms": "Si2–F3", "group": "F", "length_ang": 1.611, "bond_order": 0.62, "charge": -0.59, "hydrogen_bonds_accepted": 0, "angle_from_the_leaving_atom": 91}, {"atoms": "Si2–F4", "group": "F", "length_ang": 1.626, "bond_order": 0.59, "charge": -0.58, "hydrogen_bonds_accepted": 0, "angle_from_the_leaving_atom": 85}, {"atoms": "Si2–F7", "group": "F", "length_ang": 1.649, "bond_order": 0.58, "charge": -0.61, "hydrogen_bonds_accepted": 0, "angle_from_the_leaving_atom": 173}, {"atoms": "Si2–O11", "group": "OH₂", "length_ang": 3.271, "bond_order": 0, "charge": -0.71, "hydrogen_bonds_accepted": 1, "angle_from_the_leaving_atom": 74}]}, {"point": "intermediate 3", "what": "an adduct", "molecules": "Si₂H₆O₂F₄ + Cl⁻ + H₃O⁺ + H₂O", "free_energy_at_25_C_kJ_per_mol": {"ωB97M-V": 13.5, "PBE0-D3(BJ)": 26.5, "r²SCAN-D4": 16.8, "LC-ωPBE-D3(BJ)": 17.2, "CCSD(T)": 23.1, "ωB97M-V in C-PCM": 28.0}, "energy_without_thermal_terms_by_ωB97M-V_kJ_per_mol": -62.2, "centre": "Si2", "centre's_charge": 2.0, "centre's_neighbours": [{"atoms": "Si2–O5", "group": "OH(Si), which leaves", "length_ang": 1.896, "bond_order": 0.39, "charge": -0.82, "hydrogen_bonds_accepted": 0}, {"atoms": "Si2–F1", "group": "F", "length_ang": 1.652, "bond_order": 0.56, "charge": -0.62, "hydrogen_bonds_accepted": 0, "angle_from_the_leaving_atom": 176}, {"atoms": "Si2–F3", "group": "F", "length_ang": 1.655, "bond_order": 0.55, "charge": -0.63, "hydrogen_bonds_accepted": 0, "angle_from_the_leaving_atom": 88}, {"atoms": "Si2–F4", "group": "F", "length_ang": 1.659, "bond_order": 0.55, "charge": -0.61, "hydrogen_bonds_accepted": 0, "angle_from_the_leaving_atom": 87}, {"atoms": "Si2–F7", "group": "F", "length_ang": 1.701, "bond_order": 0.49, "charge": -0.59, "hydrogen_bonds_accepted": 1, "angle_from_the_leaving_atom": 86}, {"atoms": "Si2–O11", "group": "OH₂", "length_ang": 1.896, "bond_order": 0.4, "charge": -0.67, "hydrogen_bonds_accepted": 0, "angle_from_the_leaving_atom": 87}]}, {"point": "saddle 4", "what": "Between the two ends of its descents, Si2–O5 breaks and H20 moves from O9 to O10.", "unstable_mode_per_cm": "56i", "that_mode_mostly_changes": ["Si2–O5"], "free_energy_at_25_C_kJ_per_mol": {"ωB97M-V": 39.9, "PBE0-D3(BJ)": 47.9, "r²SCAN-D4": 40.2, "LC-ωPBE-D3(BJ)": 44.6, "CCSD(T)": 44.2, "ωB97M-V in C-PCM": 62.2}, "energy_without_thermal_terms_by_ωB97M-V_kJ_per_mol": -32.8, "centre": "Si2", "centre's_charge": 2.08, "centre's_neighbours": [{"atoms": "Si2–O5", "group": "OH(Si), which leaves", "length_ang": 3.356, "bond_order": 0, "charge": -0.85, "hydrogen_bonds_accepted": 1}, {"atoms": "Si2–F1", "group": "F", "length_ang": 1.609, "bond_order": 0.62, "charge": -0.59, "hydrogen_bonds_accepted": 0, "angle_from_the_leaving_atom": 176}, {"atoms": "Si2–F3", "group": "F", "length_ang": 1.648, "bond_order": 0.56, "charge": -0.62, "hydrogen_bonds_accepted": 0, "angle_from_the_leaving_atom": 79}, {"atoms": "Si2–F4", "group": "F", "length_ang": 1.626, "bond_order": 0.61, "charge": -0.58, "hydrogen_bonds_accepted": 0, "angle_from_the_leaving_atom": 68}, {"atoms": "Si2–F7", "group": "F", "length_ang": 1.665, "bond_order": 0.55, "charge": -0.62, "hydrogen_bonds_accepted": 0, "angle_from_the_leaving_atom": 89}, {"atoms": "Si2–O11", "group": "OH₂", "length_ang": 1.779, "bond_order": 0.5, "charge": -0.68, "hydrogen_bonds_accepted": 0, "angle_from_the_leaving_atom": 69}], "other_changing_bonds": [{"atoms": "O9–H20", "length_ang": 1.444, "bond_order": 0.24}, {"atoms": "O10–H20", "length_ang": 1.06, "bond_order": 0.59}], "other_imaginary_modes_counted_as_real_per_cm": ["27i"]}, {"point": "the products' complex", "molecules": "SiH₂OF₄ + SiH₄O + Cl⁻ + H₃O⁺ + H₂O", "free_energy_at_25_C_kJ_per_mol": {"ωB97M-V": 23.0, "PBE0-D3(BJ)": 30.3, "r²SCAN-D4": 25.4, "LC-ωPBE-D3(BJ)": 28.3, "CCSD(T)": 24.4, "ωB97M-V in C-PCM": 34.4}, "energy_without_thermal_terms_by_ωB97M-V_kJ_per_mol": -47.3, "centre": "Si2", "centre's_charge": 2.09, "centre's_neighbours": [{"atoms": "Si2–O5", "group": "OH(Si), which leaves", "length_ang": 4.165, "bond_order": 0, "charge": -0.85, "hydrogen_bonds_accepted": 1}, {"atoms": "Si2–F1", "group": "F", "length_ang": 1.617, "bond_order": 0.61, "charge": -0.59, "hydrogen_bonds_accepted": 0}, {"atoms": "Si2–F3", "group": "F", "length_ang": 1.616, "bond_order": 0.61, "charge": -0.59, "hydrogen_bonds_accepted": 0}, {"atoms": "Si2–F4", "group": "F", "length_ang": 1.654, "bond_order": 0.57, "charge": -0.62, "hydrogen_bonds_accepted": 0}, {"atoms": "Si2–F7", "group": "F", "length_ang": 1.617, "bond_order": 0.61, "charge": -0.58, "hydrogen_bonds_accepted": 0}, {"atoms": "Si2–O11", "group": "OH₂", "length_ang": 1.843, "bond_order": 0.45, "charge": -0.71, "hydrogen_bonds_accepted": 0}]}], "barrier": {"at_25_C_kJ_per_mol": {"ωB97M-V": 39.9, "PBE0-D3(BJ)": 47.9, "r²SCAN-D4": 40.2, "LC-ωPBE-D3(BJ)": 44.6, "CCSD(T)": 44.2, "ωB97M-V in C-PCM": 62.2}, "range_over_the_methods_kJ_per_mol": 22.3, "that_range_as_percent_of_ωB97M-V's_barrier": 56, "by_ωB97M-V_it_runs": "from the separate reactants to saddle 4", "its_parts_by_ωB97M-V_kJ_per_mol": {"energy_in_a_vacuum": -4.3, "the_continuum": -28.4, "zero_point_energy": 16.3, "thermal_enthalpy": -1.4, "minus_T_times_entropy": 57.7}, "the_same_rise_by_the_structures'_B3LYP-D4_kJ_per_mol": 54.9}, "rates": [{"celsius": 25, "barrier_by_ωB97M-V_kJ_per_mol": 39.9, "log10_of_the_rate_per_second_with_1_mol_per_L_of_etchant_with_its_parts_together": {"ωB97M-V": 5.8, "PBE0-D3(BJ)": 4.4, "r²SCAN-D4": 5.8, "LC-ωPBE-D3(BJ)": 5.0, "CCSD(T)": 5.1, "ωB97M-V in C-PCM": 1.9}}, {"celsius": 80, "barrier_by_ωB97M-V_kJ_per_mol": 50.6, "log10_of_the_rate_per_second_with_1_mol_per_L_of_etchant_with_its_parts_together": {"ωB97M-V": 5.4, "PBE0-D3(BJ)": 4.2, "r²SCAN-D4": 5.3, "LC-ωPBE-D3(BJ)": 4.7, "CCSD(T)": 4.8, "ωB97M-V in C-PCM": 2.1}}], "another_path": {"mechanism": "associative: the centre takes a new group, and the bond breaks afterwards", "points": ["the reactants' complex", "saddle 1", "intermediate 1", {"point": "saddle 5", "what": "Between the two ends of its descents, Si2–O5 breaks and H19 moves from O10 to O5.", "unstable_mode_per_cm": "76i", "that_mode_mostly_changes": ["Si2–O5"], "free_energy_at_25_C_kJ_per_mol": {"ωB97M-V": 46.5, "PBE0-D3(BJ)": 55.2, "r²SCAN-D4": 47.9, "LC-ωPBE-D3(BJ)": 56.6, "CCSD(T)": 46.7, "ωB97M-V in C-PCM": 53.2}, "energy_without_thermal_terms_by_ωB97M-V_kJ_per_mol": -19.0, "centre": "Si2", "centre's_charge": 2.15, "centre's_neighbours": [{"atoms": "Si2–O5", "group": "OH(Si), which leaves", "length_ang": 2.434, "bond_order": 0.16, "charge": -0.86, "hydrogen_bonds_accepted": 1}, {"atoms": "Si2–F1", "group": "F", "length_ang": 1.581, "bond_order": 0.67, "charge": -0.56, "hydrogen_bonds_accepted": 0, "angle_from_the_leaving_atom": 79}, {"atoms": "Si2–F3", "group": "F", "length_ang": 1.579, "bond_order": 0.67, "charge": -0.56, "hydrogen_bonds_accepted": 0, "angle_from_the_leaving_atom": 77}, {"atoms": "Si2–F4", "group": "F", "length_ang": 1.579, "bond_order": 0.67, "charge": -0.56, "hydrogen_bonds_accepted": 0, "angle_from_the_leaving_atom": 78}, {"atoms": "Si2–F7", "group": "F", "length_ang": 1.597, "bond_order": 0.65, "charge": -0.58, "hydrogen_bonds_accepted": 0, "angle_from_the_leaving_atom": 179}], "other_changing_bonds": [{"atoms": "O5–H19", "length_ang": 1.026, "bond_order": 0.65}, {"atoms": "O10–H19", "length_ang": 1.547, "bond_order": 0.18}]}, "the products' complex"], "barrier_at_25_C_kJ_per_mol": {"ωB97M-V": 46.5, "PBE0-D3(BJ)": 55.2, "r²SCAN-D4": 47.9, "LC-ωPBE-D3(BJ)": 56.6, "CCSD(T)": 46.7, "ωB97M-V in C-PCM": 53.2}}, "other_minima": [{"point": "intermediate 4", "what": "an adduct", "molecules": "Si₂H₅O₂F₄⁻ + Cl⁻ + 2 H₃O⁺", "free_energy_at_25_C_kJ_per_mol": {"ωB97M-V": 25.1, "PBE0-D3(BJ)": 39.5, "r²SCAN-D4": 26.8, "LC-ωPBE-D3(BJ)": 31.1, "CCSD(T)": 35.8, "ωB97M-V in C-PCM": 44.3}, "energy_without_thermal_terms_by_ωB97M-V_kJ_per_mol": -53.5, "centre": "Si2", "centre's_charge": 1.99, "centre's_neighbours": [{"atoms": "Si2–O5", "group": "O(Si), which leaves", "length_ang": 1.766, "bond_order": 0.51, "charge": -0.95, "hydrogen_bonds_accepted": 1}, {"atoms": "Si2–F1", "group": "F", "length_ang": 1.661, "bond_order": 0.55, "charge": -0.63, "hydrogen_bonds_accepted": 0, "angle_from_the_leaving_atom": 95}, {"atoms": "Si2–F3", "group": "F", "length_ang": 1.672, "bond_order": 0.54, "charge": -0.63, "hydrogen_bonds_accepted": 0, "angle_from_the_leaving_atom": 170}, {"atoms": "Si2–F4", "group": "F", "length_ang": 1.679, "bond_order": 0.52, "charge": -0.62, "hydrogen_bonds_accepted": 0, "angle_from_the_leaving_atom": 90}, {"atoms": "Si2–F7", "group": "F", "length_ang": 1.726, "bond_order": 0.47, "charge": -0.58, "hydrogen_bonds_accepted": 1, "angle_from_the_leaving_atom": 88}, {"atoms": "Si2–O9", "group": "OH₂", "length_ang": 1.958, "bond_order": 0.36, "charge": -0.68, "hydrogen_bonds_accepted": 0, "angle_from_the_leaving_atom": 86}]}], "ways_into_side_wells": [{"from": "intermediate 3", "to": "intermediate 4", "point": "saddle 6", "what": "Between the two ends of its descents, H16 moves from O5 to O11.", "unstable_mode_per_cm": "293i", "that_mode_mostly_changes": ["O5–H16", "O11–H16"], "free_energy_at_25_C_kJ_per_mol": {"ωB97M-V": 21.7, "PBE0-D3(BJ)": 36.0, "r²SCAN-D4": 23.0, "LC-ωPBE-D3(BJ)": 27.8, "CCSD(T)": 32.2, "ωB97M-V in C-PCM": 40.5}, "energy_without_thermal_terms_by_ωB97M-V_kJ_per_mol": -53.4, "note": "By ωB97M-V, with the thermal terms, it lies under a neighbouring minimum, and so is no barrier from that side.", "centre": "Si2", "centre's_charge": 1.99, "centre's_neighbours": [{"atoms": "Si2–O5", "group": "O(Si), which leaves", "length_ang": 1.778, "bond_order": 0.5, "charge": -0.93, "hydrogen_bonds_accepted": 1}, {"atoms": "Si2–F1", "group": "F", "length_ang": 1.659, "bond_order": 0.55, "charge": -0.62, "hydrogen_bonds_accepted": 0, "angle_from_the_leaving_atom": 95}, {"atoms": "Si2–F3", "group": "F", "length_ang": 1.668, "bond_order": 0.55, "charge": -0.63, "hydrogen_bonds_accepted": 0, "angle_from_the_leaving_atom": 170}, {"atoms": "Si2–F4", "group": "F", "length_ang": 1.676, "bond_order": 0.52, "charge": -0.62, "hydrogen_bonds_accepted": 0, "angle_from_the_leaving_atom": 89}, {"atoms": "Si2–F7", "group": "F", "length_ang": 1.72, "bond_order": 0.47, "charge": -0.58, "hydrogen_bonds_accepted": 1, "angle_from_the_leaving_atom": 88}, {"atoms": "Si2–O9", "group": "OH₂", "length_ang": 1.96, "bond_order": 0.35, "charge": -0.67, "hydrogen_bonds_accepted": 0, "angle_from_the_leaving_atom": 85}], "other_changing_bonds": [{"atoms": "O5–H16", "length_ang": 1.268, "bond_order": 0.35}, {"atoms": "O11–H16", "length_ang": 1.159, "bond_order": 0.47}]}], "net_reaction": {"about": "That bond's reaction with the neutral reagent, between separate molecules in the continuum with no explicit water, each at 1 mol/L but for water, which is pure. Against eight measured equilibria, ωB97M-V's net reactions are 28 kJ/mol (109%) too favourable for the four in which HF replaces a borate's OH, and 6 (47%) off on average for the rest. Against the NBS tables (Wagman et al., J. Phys. Chem. Ref. Data 11, Suppl. 2, 1982), ωB97M-V in SMD hydrates a lone HF 14 kJ/mol (43%) too weakly, and a water 4 kJ/mol (16%) too strongly, which by itself makes the side with HF too high.", "smiles": "F + F[Si](F)(F)O[SiH3] >> F[Si](F)(F)F + O[SiH3]", "free_energy_at_25_C_kJ_per_mol": {"ωB97M-V": -10.3, "PBE0-D3(BJ)": -9.0, "r²SCAN-D4": -14.7, "LC-ωPBE-D3(BJ)": -5.9, "CCSD(T)": -10.4, "ωB97M-V in C-PCM": -7.1}, "energy_without_thermal_terms_by_ωB97M-V_kJ_per_mol": -5.2}, "other_saddles_or_held_points": {"about": "These are the structures' own B3LYP-D4 energies, with no thermal terms, above the reactants' complex. None is on the paths above.", "list": [{"between": ["intermediate 4", "intermediate 1"], "is_a_saddle": true, "energy_kJ_per_mol": -0.4, "changing_bonds_ang": ["Si–O 2.18"]}, {"between": ["intermediate 3", "an adduct"], "is_a_saddle": true, "energy_kJ_per_mol": 6.7, "changing_bonds_ang": ["O–H 1.20", "O–H 1.22"]}, {"between": ["intermediate 3", "intermediate 1"], "is_a_saddle": true, "energy_kJ_per_mol": 12.2, "changing_bonds_ang": ["Si–O 2.16", "O–H 1.19", "O–H 1.48", "O–H 1.05", "O–H 1.23"]}, {"between": ["the products' complex", "an adduct"], "is_a_saddle": true, "energy_kJ_per_mol": 17.8, "changing_bonds_ang": ["Si–O 2.58"]}]}, "starts_in_the_search": 9780, "series": ["Si–OSiH₃, with OH or F on the centre, in which what changes is the number of F groups on the centre", "Si–OSiH₃, with F or OSiH₃ on the centre, in which what changes is the number of OSiH₃ groups on the centre", "SiF₃ bound to another Si through O, in which what changes is the group that leaves", "Si–OSiH₃, with F or CH₃ on the centre, in which what changes is the number of CH₃ groups on the centre", "SiF₃ bound to SiH₃ through a bridge, in which what changes is the bridge", "SiF₃–OSiH₃ with each etchant"], "structures_ang": {"the separate cluster": ["F -0.840 -1.371 2.127", "Si -1.008 -0.107 1.184", "F -0.867 1.173 2.108", "F -2.503 -0.129 0.655", "O 0.038 -0.112 0.014", "Si 1.081 0.096 -1.262", "H 1.416 1.532 -1.351", "H 0.395 -0.367 -2.486", "H 2.287 -0.714 -0.989"], "the reactants' complex": ["F 0.277 0.056 -1.412", "Si 0.658 -1.481 -1.449", "F 1.328 -1.707 -2.876", "F -0.680 -2.330 -1.495", "O 1.674 -1.920 -0.330", "Si 2.317 -2.114 1.192", "F -2.462 2.154 -1.097", "Cl -0.991 -1.003 1.582", "O -0.226 3.035 -0.249", "O 0.518 1.635 1.615", "O -2.991 -0.074 -0.500", "H 2.326 -0.814 1.892", "H 1.546 -3.134 1.929", "H 3.705 -2.583 0.979", "H 0.128 2.386 0.577", "H -1.104 2.679 -0.599", "H -2.689 1.134 -0.838", "H 0.417 2.986 -0.979", "H 0.027 0.764 1.612", "H 1.459 1.404 1.529", "H -2.337 -0.408 0.183", "H -2.901 -0.666 -1.266"], "saddle 1": ["F 0.313 -0.111 3.282", "Si 0.264 -1.462 2.436", "F 1.693 -1.974 1.950", "F 0.016 -2.509 3.642", "O -1.002 -1.724 1.499", "Si -1.813 -1.299 0.111", "F 0.764 0.061 0.823", "Cl -0.360 3.260 -1.849", "O 0.471 0.544 -3.040", "O -0.187 2.298 0.900", "O 1.860 -0.558 -1.312", "H -3.028 -2.142 0.078", "H -0.971 -1.577 -1.072", "H -2.188 0.130 0.165", "H 0.224 1.331 0.879", "H 0.162 1.418 -2.678", "H 1.267 -0.083 -2.074", "H -0.335 0.023 -3.190", "H -1.086 2.231 1.274", "H -0.277 2.641 -0.073", "H 1.450 -0.310 -0.405", "H 2.762 -0.191 -1.347"], "intermediate 1": ["F -1.410 2.114 2.590", "Si -0.147 1.323 1.806", "F 1.178 0.545 1.044", "F 0.321 2.720 1.116", "O -1.208 0.311 1.002", "Si -2.870 0.145 1.215", "F 0.480 0.883 3.241", "Cl 0.275 1.140 -3.141", "O 1.858 -2.120 -1.163", "O -0.510 -0.966 -1.176", "O 2.405 0.436 -1.210", "H -3.254 -0.967 0.318", "H -3.573 1.381 0.813", "H -3.170 -0.208 2.618", "H 0.338 -1.509 -1.096", "H 2.040 -2.697 -1.925", "H 1.975 0.634 -0.327", "H 2.161 -2.607 -0.378", "H -0.692 -0.499 -0.294", "H -0.325 -0.244 -1.870", "H 1.745 0.761 -1.923", "H 2.383 -0.576 -1.261"], "saddle 2": ["F 2.753 1.358 1.435", "Si 1.269 0.946 0.929", "F 0.600 1.581 2.330", "F 1.920 0.272 -0.459", "O 0.568 -0.564 1.323", "Si -0.382 -0.928 2.709", "F 0.402 1.995 0.028", "Cl 0.531 -2.739 -0.408", "O -1.033 -0.762 -2.225", "O -2.203 0.882 -0.669", "O 0.995 0.507 -3.041", "H 0.424 -0.702 3.921", "H -1.612 -0.115 2.677", "H -0.691 -2.360 2.537", "H -2.551 0.475 0.141", "H -0.238 -0.214 -2.624", "H -1.509 1.496 -0.370", "H -1.532 -0.131 -1.572", "H 0.620 -1.515 0.513", "H -0.611 -1.476 -1.676", "H 0.811 1.421 -3.310", "H 1.469 0.573 -2.187"], "intermediate 2": ["F -1.026 1.487 1.457", "Si -0.560 0.045 2.008", "F 0.447 -0.152 3.262", "F -1.889 -0.101 2.973", "O 0.954 0.228 0.980", "Si 2.568 -0.181 1.371", "F -0.955 -1.269 1.136", "Cl 0.700 -1.585 -2.972", "O -1.853 -1.413 -1.501", "O -2.165 1.052 -1.612", "O 0.594 1.016 -1.357", "H 3.293 -0.035 0.094", "H 2.584 -1.573 1.857", "H 3.067 0.764 2.388", "H -1.218 1.302 -1.505", "H -0.982 -1.543 -2.031", "H 0.802 0.583 -0.012", "H -1.631 -1.602 -0.565", "H -2.623 1.413 -0.836", "H -2.066 -0.367 -1.540", "H 0.734 0.234 -1.960", "H 1.225 1.700 -1.635"], "saddle 3": ["F 1.703 0.298 -2.149", "Si 0.182 0.638 -2.566", "F 0.007 2.126 -3.157", "F -1.243 -0.101 -2.308", "O -0.026 1.273 -0.832", "Si -1.478 1.426 0.068", "F 0.352 -0.108 -4.027", "Cl 2.231 1.868 0.890", "O 1.388 -0.962 1.482", "O -0.488 -0.786 3.212", "O 0.391 -1.996 -0.639", "H -1.131 2.320 1.188", "H -2.482 2.026 -0.830", "H -1.887 0.093 0.548", "H 0.995 -1.368 0.620", "H 0.698 -2.907 -0.777", "H 1.708 -0.025 1.288", "H 0.630 -0.899 2.177", "H -0.444 -1.488 3.882", "H -1.362 -0.883 2.800", "H -0.575 -2.065 -0.561", "H 0.832 1.522 -0.308"], "intermediate 3": ["F 2.468 -2.388 -0.620", "Si 1.621 -0.973 -0.715", "F 2.966 -0.016 -0.586", "F 1.558 -0.914 -2.372", "O 0.590 0.617 -0.710", "Si -0.348 1.245 -1.994", "F 0.139 -1.805 -0.630", "Cl 0.945 1.961 1.892", "O -2.012 1.021 1.645", "O -2.010 -1.255 0.776", "O 1.551 -0.903 1.178", "H -1.123 2.337 -1.371", "H -1.219 0.161 -2.480", "H 0.545 1.757 -3.050", "H -2.015 -1.873 1.528", "H 1.432 -0.004 1.606", "H -1.093 1.371 1.769", "H -2.441 1.618 1.009", "H -1.194 -1.450 0.240", "H -1.982 -0.202 1.166", "H 0.923 -1.508 1.611", "H 0.698 1.203 0.109"], "saddle 4": ["F 2.939 -2.552 -0.110", "Si 1.766 -1.484 -0.377", "F 2.748 -0.173 -0.557", "F 1.335 -1.411 -1.943", "O -0.508 0.925 -0.918", "Si -0.357 1.374 -2.523", "F 0.515 -2.541 -0.076", "Cl 0.897 2.128 1.565", "O -1.494 0.289 2.631", "O -1.973 -0.709 0.389", "O 1.272 -0.716 1.150", "H -1.092 2.639 -2.763", "H -0.962 0.273 -3.300", "H 1.070 1.560 -2.868", "H -1.559 -1.591 0.332", "H 1.285 0.306 1.319", "H -0.825 0.986 2.438", "H -2.255 0.752 3.019", "H -1.436 -0.083 -0.223", "H -1.813 -0.330 1.366", "H 0.535 -1.112 1.652", "H -0.090 1.470 -0.203"], "the products' complex": ["F 2.960 -1.803 -0.514", "Si 1.973 -0.715 -1.189", "F 2.470 0.745 -1.671", "F 2.179 -1.350 -2.702", "O -1.592 1.212 -0.225", "Si -1.775 1.272 -1.889", "F 0.397 -1.076 -1.158", "Cl 0.716 2.767 0.872", "O 0.424 -1.373 2.255", "O -1.881 -0.808 1.219", "O 1.822 0.035 0.488", "H -2.443 0.012 -2.276", "H -0.454 1.406 -2.542", "H -2.624 2.432 -2.251", "H -2.530 -0.607 1.918", "H 1.472 0.983 0.582", "H 0.531 -1.082 3.177", "H 0.612 -2.328 2.258", "H -0.991 -1.037 1.665", "H -1.763 0.045 0.614", "H 1.365 -0.515 1.190", "H -0.870 1.783 0.178"], "saddle 5": ["F -1.117 -0.123 2.716", "Si 0.344 -0.203 2.116", "F 0.610 -1.390 1.110", "F 0.995 1.190 1.756", "O -0.937 0.460 0.156", "Si -2.017 1.752 0.226", "F 1.203 -0.652 3.385", "Cl 0.274 -2.058 -3.048", "O 3.257 0.137 -0.466", "O -1.926 -1.674 -0.886", "O 1.030 0.428 -1.662", "H -2.203 2.303 -1.136", "H -1.412 2.761 1.118", "H -3.311 1.274 0.763", "H -1.935 -2.426 -0.272", "H 3.397 0.834 0.195", "H 0.313 0.537 -0.969", "H 3.295 -0.696 0.032", "H -1.342 -0.405 -0.221", "H -1.263 -1.914 -1.583", "H 0.811 -0.439 -2.167", "H 1.932 0.303 -1.166"], "intermediate 4": ["F 1.601 1.269 -2.103", "Si 1.274 0.924 -0.511", "F 1.710 2.437 0.051", "F 2.813 0.325 -0.209", "O 0.705 -0.718 -0.827", "Si 1.682 -2.064 -1.033", "F -0.354 1.470 -0.686", "Cl -1.875 -0.748 2.343", "O 0.857 0.549 1.365", "O -1.660 -1.296 -0.637", "O -2.148 1.903 1.044", "H 2.681 -1.833 -2.098", "H 0.754 -3.143 -1.446", "H 2.344 -2.448 0.232", "H -2.248 -0.689 -1.123", "H -2.166 1.012 1.553", "H 0.915 1.328 1.944", "H 0.046 0.052 1.637", "H -1.857 -1.183 0.342", "H -0.603 -0.985 -0.778", "H -3.020 2.035 0.624", "H -1.448 1.805 0.316"], "saddle 6": ["F 2.272 1.775 -0.653", "Si 1.466 0.750 0.373", "F 1.887 1.564 1.766", "F 2.766 -0.295 0.532", "O 0.823 -0.281 -0.926", "Si 1.643 -1.562 -1.646", "F 0.033 1.693 0.256", "Cl -2.594 -1.275 1.122", "O 0.482 -0.442 1.578", "O -2.143 1.603 1.552", "O -1.527 -0.075 -1.489", "H 2.929 -1.103 -2.210", "H 0.742 -2.004 -2.736", "H 1.845 -2.672 -0.692", "H -1.274 1.725 1.045", "H -0.394 -0.149 -1.259", "H -0.418 -0.787 1.354", "H 0.442 -0.136 2.500", "H -2.409 0.615 1.441", "H -2.828 2.156 1.128", "H -1.998 -0.533 -0.735", "H -1.743 -0.567 -2.301"]}, "run_times": ["search by a learned potential (OrbMol-v2) plus a model of solvation, 4 runs (13 to 22 atoms): 117 to 1,052 s each on 16 vCPUs (AMD EPYC, Intel Xeon).", "convergence of saddles, with the descents to their ends, by B3LYP-D4 in C-PCM water, in PySCF, 10 runs (22 atoms): 328 to 984 s each on 8 vCPUs (AMD EPYC, Intel Xeon).", "relaxation of the lowest candidates by B3LYP-D4 in C-PCM water, in PySCF, 7 runs (22 atoms): 36 to 608 s each on 8 vCPUs (AMD EPYC, Intel Xeon).", "vibrations by B3LYP-D4 in C-PCM water, in PySCF, 12 runs (22 atoms): 443 to 755 s each on 16 vCPUs (AMD EPYC, Intel Xeon).", "def2-TZVPD single points in PySCF, in four functionals in SMD water, and in ωB97M-V also in C-PCM and a vacuum, 22 runs (2 to 22 atoms): 11 to 831 s each on 4 vCPUs (AMD EPYC, Intel Xeon).", "search by a learned potential (OrbMol-v2) plus a model of solvation, 4 runs (2 to 9 atoms): 11 to 175 s each on 4 vCPUs (AMD EPYC, Intel Xeon).", "relaxation of the lowest candidates by B3LYP-D4 in C-PCM water, in PySCF, 10 runs (2 to 13 atoms): 12 to 258 s each on 4 vCPUs (AMD EPYC, Intel Xeon).", "vibrations by B3LYP-D4 in C-PCM water, in PySCF, 6 runs (2 to 13 atoms): 7 to 188 s each on 4 vCPUs (AMD EPYC)."]}